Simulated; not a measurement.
{"formula": "SrRu2Si2", "space_group": "Fddd", "property": "relaxed structure and formation energy", "method": {"name": "r²SCAN", "program": "dft", "known_error": "On alloys and other crystals with few anions or none in our tests, it missed measured formation enthalpies by 0.05 eV per atom and volumes by 1.5% on average. Its competing phases and elements may have used one too. Put on one zero, their energies agreed within 0.13 meV per atom in nine of ten, but about one magnetic run in fifty ended in another state."}, "notes": ["A learned potential took the relaxation's first steps, and DFT finished it. No distortion of lower symmetry was looked for, except any that an order of spins or orbitals brings, so the crystal may be unstable against one.", "The hull is built from a list of measured and predicted phases of these elements, in the same method. Most of those were relaxed by a learned potential and then loosely by DFT, which in a few left the potential's cell as it was.", "In our tests the cohesive energies of 22 transition metals missed by 0.4 eV per atom on average, and a compound carries its elements' errors in proportion.", "The states at the Fermi level are averaged over about 0.1 eV.", "The formation energy is relative to fcc Sr (ferromagnetic in r²SCAN, unlike the real metal; the moments lower that metal by about 8 meV per Sr atom), hcp Ru and diamond Si."], "structure": {"origin_choice": 2, "cell": {"a": 6.182, "b": 10.234, "c": 12.218}, "sites": [["Sr", "8a", 0.125, 0.125, 0.125], ["Ru", "16g", 0.125, 0.125, 0.502], ["Si", "16f", 0.125, 0.4471, 0.125]], "relaxed_in": "r²SCAN", "before_relaxation": {"source": "a calculated one from the Alexandria database", "space_group": "Fddd", "origin_choice": 2, "cell": {"a": 6.159, "b": 10.279, "c": 12.379}, "sites": [["Sr", "8a", 0.125, 0.125, 0.125], ["Ru", "16g", 0.125, 0.125, 0.5028], ["Si", "16f", 0.125, 0.4465, 0.125]]}}, "values": {"formation_energy_eV_per_atom": -0.76, "energy_above_hull_meV_per_atom": 0, "cohesive_energy_eV_per_atom": 5.5, "band_gap_eV": 0.0, "states_at_fermi_level_per_eV_per_atom": 0.21, "unenhanced_sommerfeld_coefficient_mJ_per_K2_per_mol_of_atoms": 0.49, "density_g_per_cm3": 5.95, "volume_Å3_per_atom": 19.32, "magnetic_order": "none", "dimensions_of_bonding": 3, "is_polar": false, "nearest_neighbours_Å": {"Ru–Si": 2.31, "Sr–Si": 3.3}, "neighbours": {"Sr": "10 Si (2 at 3.30, 4 at 3.50 and 4 at 3.59 Å) and 8 Ru (4 at 3.37 and 4 at 3.44 Å)", "Ru": "4 Si (2 at 2.31 and 2 at 2.36 Å), 3 Ru (2 at 2.99 and 1 at 3.01 Å) and 4 Sr (2 at 3.37 and 2 at 3.44 Å)", "Si": "4 Ru (2 at 2.31 and 2 at 2.36 Å), 5 Sr (1 at 3.30, 2 at 3.50 and 2 at 3.59 Å) and 5 Si (2 at 3.43, 2 at 3.59 and 1 at 3.64 Å)"}, "lowest_mixture_of_other_formulas": [{"formula": "SrRuSi", "space_group": "P4/nmm", "share_of_atoms": 0.6, "formation_energy_eV_per_atom": -0.65, "structure_is_from": "OQMD"}, {"formula": "RuSi", "space_group": "P2_13", "share_of_atoms": 0.4, "formation_energy_eV_per_atom": -0.66, "structure_is_from": "the Materials Project"}], "energy_above_that_mixture_meV_per_atom": -106}, "notes_on_the_results": {"notes": ["Another structure of this formula, one built by analogy with a form of SrRu₂Ge₂, in space group I4/mmm, lies 23 meV per atom above the crystal.", "The relaxed crystal is itself among the listed phases, one from Alexandria.", "No lower state came from starting with parallel spins.", "It has no gap, as the valence and conduction bands overlap, by at least 0.28 eV."]}, "run_times": {"relaxation_and_ground_state": ["The learned potential PET-MAD, first guess at the structure, which DFT may not use (10 atoms): 12 s on 4 vCPUs (AMD EPYC).", "r²SCAN single point, 5 runs (10 atoms): from 12 s (192 k-points, light settings) to 23 s (525 k-points) on 4 vCPUs (AMD EPYC), summing to 83 s.", "r²SCAN relaxation (10 atoms, 180 k-points, 6 steps): 11 s on 16 vCPUs (AMD EPYC).", "r²SCAN single point with band energies, 2 runs (10 atoms, 240 k-points): 12 s (bands at 223 k-points) and 17 s (bands at 638 k-points) on 16 vCPUs (AMD EPYC).", "r²SCAN single point with band energies (10 atoms, 240 k-points, bands at 41 k-points): 21 s on 4 vCPUs (AMD EPYC).", "Together these used 18 vCPU-minutes."]}}